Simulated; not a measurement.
{"formula": "Ag2ZrSeS2", "space_group": "C2/m", "property": "orbital make-up of the electronic states", "method": {"name": "r²SCAN, with Löwdin's projections of the states", "program": "our DFT code", "known_error": "In our tests on 61 crystals, our DFT code and VASP agreed within 0.05 eV on a centre and 1 point on a share nine times in ten, but another choice of orbitals often changes a share by 10 to 60% of itself, and typically moves a centre by 0.1 eV, or by 0.3 for an early metal's d and 0.7 for a metal's p."}, "notes": ["Our DFT code projects the states on free atoms' orbitals, made orthogonal by Löwdin's method, and our own script averages over energy, so counts and shares are approximate.", "A shell's centre is the mean energy of the middle 80% of its filled states, over all its element's atoms, and its marks are the means around their 10% and 90% points. Its count includes its share of the bonds, so a formally empty shell has one too.", "Energies are from the valence-band top, and states are counted down to −12 eV, or −17 for Zr 4d, Se 4p and S 3p. A shell may have gaps between its marks, so its centre is a mean and needn't be a level. Weight in a distant band can pull a mark far out, and the centre too.", "The shares of the highest filled and the lowest empty state are means over any states that are degenerate with them. Those within 0.3 eV can differ, since a flatter band nearby can outweigh that state.", "The rest of the states lies in shells that aren't named, such as most elements' outer s, or in no orbital, as between the atoms. Most metals' empty p shells aren't projected on, so their neighbours' counts and shares take in part of that weight.", "These states are calculated without spin–orbit coupling, which would split Se 4p.", "The remaining notes are on the crystal's structure and ground state.", "r²SCAN puts Cu's and Ag's filled d levels too high, so such a compound's gap is typically 0.6 to 1.1 eV too narrow, and can close."], "structure": {"cell": {"a": 19.573, "b": 3.894, "c": 7.227, "beta": 90.34}, "sites": [["Ag", "4i", 0.024, 0, 0.1871], ["Ag", "4i", 0.3045, 0, 0.5083], ["Zr", "4i", 0.3524, 0, 0.9356], ["Se", "4i", 0.2392, 0, 0.1983], ["S", "4i", 0.1029, 0, 0.8711], ["S", "4i", 0.4197, 0, 0.654]], "relaxed_in": "r²SCAN", "starting_structure": "a calculated one from the Open Quantum Materials Database"}, "values": {"filled_shells": {"Ag 4d": {"electrons_per_atom": 9.8, "centre_eV": -3.77, "lower_mark_eV": -4.9, "upper_mark_eV": -2.0}, "Zr 4d": {"electrons_per_atom": 2.7, "centre_eV": null, "lower_mark_eV": null, "upper_mark_eV": -1.2}, "Se 4p": {"electrons_per_atom": 4.7, "centre_eV": -2.89, "lower_mark_eV": -5.2, "upper_mark_eV": -0.8}, "S 3p": {"electrons_per_atom": 4.7, "centre_eV": -2.96, "lower_mark_eV": -5.0, "upper_mark_eV": -0.9}}, "shares_within_0.3_eV_of_the_valence_band_top_percent": {"S 3p": 38, "Se 4p": 28, "Ag 4d": 23, "Zr 4d": 7, "the rest": 4}, "shares_within_0.3_eV_of_the_conduction_band_bottom_percent": {"Zr 4d": 73, "S 3p": 9, "Se 4p": 4, "Ag 4d": 2, "the rest": 13}, "shares_of_the_highest_filled_state_percent": {"Se 4p": 48, "S 3p": 24, "Ag 4d": 17, "Zr 4d": 7, "the rest": 3}, "shares_of_the_lowest_empty_state_percent": {"Zr 4d": 74, "S 3p": 11, "Se 4p": 2, "Ag 4d": 1, "the rest": 12}}, "ground_state": {"method": "r²SCAN", "program": "our DFT code", "energy_above_hull_meV_per_atom": 78, "magnetic_order": "none"}, "notes_on_the_results": {"notes": ["Part of Zr 4d lies far down, among the s bands, which pull its lower mark down to −9.5 eV, and can pull its centre too, which comes out at −3.38 eV, so neither is given as a value."]}, "run_times": {"this_property": ["Our DFT code, r²SCAN single point with density of states (12 atoms, 196 k-points, 1,800-point k-mesh for the density of states): 58 s on 16 vCPUs (AMD EPYC)."]}}